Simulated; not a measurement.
{"formula": "Cu5Ga3", "space_group": "Cmcm", "property": "Bader charges", "method": {"name": "r²SCAN, with Bader's analysis of the density", "program": "our DFT code", "known_error": "In our tests on over 100 crystals, our DFT code's and VASP's mean charges of an element differed by 0.01 e in the median, and by about 0.3 e at most, in perchlorates, where our DFT code's match a calculation with all the electrons."}, "notes": ["Sites are numbered by element in the order of the structure's list, and are given only where an element's atoms differ by 0.05 e or more.", "A Bader charge is not an oxidation state: in a salt it's usually smaller, and in an alloy it also counts how the atoms share the space.", "Our own script averages the atoms' charges, and gives any maximum of the density on a bond between two like atoms of a non-metal or metalloid to those atoms.", "Electrons between the atoms, as in an electride, count as an atom's unless the density has a maximum there."], "structure": {"cell": {"a": 8.167, "b": 6.089, "c": 8.167}, "sites": [["Cu", "4c", 0, 0.029, 0.25], ["Cu", "8f", 0, 0.2793, 0.522], ["Cu", "8g", 0.2289, 0.7424, 0.25], ["Ga", "4c", 0, 0.4541, 0.25], ["Ga", "8e", 0.2249, 0, 0]], "relaxed_in": "r²SCAN", "starting_structure": "a calculated one from the Alexandria database"}, "values": {"mean_charges_e": {"Cu": -0.12, "Ga": 0.21}, "charges_of_unlike_sites_e": {"Cu1": -0.01, "Cu2": -0.16, "Cu3": -0.14}, "mean_basin_volumes_Å3": {"Cu": 12.3, "Ga": 13.3}}, "ground_state": {"method": "r²SCAN", "program": "our DFT code", "energy_above_hull_meV_per_atom": 53, "magnetic_order": "none"}, "run_times": {"this_property": ["Our DFT code, r²SCAN single point with Bader charges (16 atoms, 500 k-points): 33 s on 16 vCPUs (Intel Xeon)."]}}